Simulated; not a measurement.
{"title": "On α-AlF₃(01-12) with one added AlF₃ unit, GeCl₄ hands one Cl to one Al atom, and leaves with one of the surface's halogen atoms", "sort": "barrier of a ligand exchange", "process": "A model of a step in thermal atomic layer etching. Materials and reagents are varied systematically, so this pair needn't be a known or workable etch.", "equation": "F* + GeCl₄ → Cl* + GeFCl₃", "notation": "A star marks what is bound to the surface. Each gas is the one written molecule, though some would condense or form dimers, as those of Al and Ga do strongly.", "surface": "α-AlF₃(01-12) with one added AlF₃ unit. The reacting atom is the added Al. It starts with 5 F as neighbours, of which 1 F is terminal. Only paths that hand the ligand to that atom were searched.", "series": [{"series": "On fluorides and fluorinated surfaces, GeCl₄ hands one Cl to a metal atom, and leaves with one of the surface's halogen atoms", "what_changes": "the surface", "here": "α-AlF₃(01-12) with one added AlF₃ unit"}, {"series": "On surfaces of AlF₃, GeCl₄ hands one Cl to a metal atom, and leaves with one of the surface's halogen atoms", "what_changes": "the face or the site", "here": "α-AlF₃(01-12) with one added AlF₃ unit"}, {"series": "On α-AlF₃(01-12) with one added AlF₃ unit, a reagent hands one Cl to one Al atom, and leaves with one of the surface's halogen atoms", "what_changes": "the reagent", "here": "GeCl₄"}, {"series": "On α-AlF₃(01-12) with one added AlF₃ unit, MCl₄ hands one Cl to one Al atom, and leaves with one of the surface's halogen atoms", "what_changes": "the central atom M", "here": "Ge"}], "method": {"slab": "The slab was cut from the crystal, at r²SCAN+rVV10's lattice, as a stoichiometric and nonpolar one whose ending the learned potential PET-MAD chose. Both its sides were relaxed in r²SCAN+rVV10 before its lowest atoms were held. One formula unit was then put on top, in the lowest place that the potential found, as a model of a rough surface. For this record DFT relaxed all but the 56 held atoms of the slab's 196 (Al₄₉F₁₄₇), in a periodic cell of 13.87 by 13.87 Å at 88° (1.92 nm²) that is 27.5 Å high.", "dft": "Plane-wave PAW DFT, with a cutoff of 570 eV (around which the plane waves fade out), the Γ point alone, Gaussian smearing of 0.02 eV and a dipole correction. Each gas is one molecule in a box, at the same cutoff. Structures were converged on r²SCAN+rVV10's own forces, to 0.03 eV/Å unless a doubt says otherwise, by our optimiser, in which a learned potential only chooses the next point. Each energy is then a single point with a search for lower electronic states, magnetic ones included. The values in HSE06-D3(BJ), rev-vdW-DF2, RPBE and ωB97M-V are such single points on r²SCAN+rVV10's structures, and not those methods' own minima or saddles. RPBE has no dispersion term, so can put a state that dispersion binds, as it does a large adsorbed molecule, far too high.", "search": "Paths were searched with the potential PET-MAD (PET-MAD-S 1.6, learned from r²SCAN without spin), with D3(BJ) added. From 60 choices of reacting atoms it relaxed 261 poses with the bonds half made, tried to climb from 43 of them to saddles, and drove the bonds from 20 other starts, and found 31 paths, repeats included. The choices were of these sorts: Ge goes to a terminal F of the same Al atom; Ge goes to a bridging F of the same Al atom; Ge goes to a bridging F that isn't bonded to that Al atom. 4 of the lowest paths were then tried in DFT. The record gives one that runs downhill from the gas if there is one, and otherwise the lowest, preferring those without side reactions. Each saddle has a negative curvature in DFT, and was followed down on both sides. A lower path, or another reaction altogether, may exist. Any barrier between the gas and the path's start wasn't searched for in DFT. Where a path's products lie above its saddle, it was ranked mostly by their energy in the potential. The potential also searched for deeper bound states, from about 30 starts in which the ligand had already passed. In r²SCAN+rVV10, none had a rise to the products over 0.1 eV above the path's largest.", "zero_point_terms": "They are harmonic, from the vibrations of 12 atoms at and around the reacting bonds, with all the others held.", "warnings": "The optimiser's points go through the program's interface for dynamics, which can warn of a trajectory's energy whenever the search jumps to an unrelated structure. A real change of electronic state at a given structure shows against its single point, and is then listed as a doubt."}, "known_errors": ["This sort missed our check against the temperatures at which chlorosilanes begin to exchange Cl for F on fluoride powders, which tests only an order. Over 14 cases, the path's highest point over the free reagent in r²SCAN+rVV10 put 16 of 22 like pairs (73%) in the measured order, where the mark was 75% and chance gives 50%. No other reagent or sort of surface was tested. Si(CH₃)₄, which doesn't react, lay above SiCl₄ on 5 of the 5 fluorides that have both values, where the mark was 5 of 6. No single step's measured barrier was found.", "A search with twice the effort and another seed led DFT to a highest saddle or a product over 0.1 eV lower in 8 of 28 repeated cases (by up to 1.19 eV), and to another sort of outcome in 3. On bare oxides alone, it found a lower one in 4 of 7. A finer k-mesh changed 14 cases' energies by 0.003 eV on average (0.4% of their mean size), and by at most 0.01.", "Molecules and crystals passed our check of the changes between like cases, against measured or tabulated enthalpies, which include the vibrations that these energies lack. r²SCAN+rVV10's mean errors, with their shares of the enthalpies' mean size, were 0.17 eV (5%) for 19 sublimations of halides, 0.10 eV (9%) for 13 gaseous dimers and adducts, 0.31 eV (33%) for 9 gas reactions that each exchange two to four F for Cl (half of it from InF₃ alone) and 0.33 eV (35%) for 4 reactions that form gaseous acetylacetonates. In the first two groups its values mostly lie above the enthalpies. On r²SCAN+rVV10's structures the four shares were 4, 8, 50 and 52% in HSE06-D3(BJ); 11, 10, 39 and 46% in rev-vdW-DF2; 43, 42, 41 and 53% in RPBE; 4, 5, 35 and 24% in ωB97M-V.", "Energies are electronic ones, extrapolated to no smearing, with no zero-point, thermal or entropy terms and no spin–orbit coupling. They hold for this slab and coverage, and the slab's size wasn't varied for this case."], "doubts": ["Some of these results are doubtful; see the notes after them."], "reacting_bonds": {"site_and_mechanism": "Ge goes to a bridging F of the same Al atom", "bonds_to_form": ["Cl201–Al193", "Ge197–F194"], "bonds_to_break": ["Ge197–Cl201"], "bonds_free_to_break_or_stay": ["F194–Al193"]}, "outcome": "One saddle was found on the path. The step's largest rise is from the adsorbed complex to the products apart.", "values": [{"quantity": "barrier", "definition": "The energy of the saddle less that of the adsorbed complex. The path itself starts 0.63 eV above the latter, and no barrier between those two was calculated.", "eV": {"r²SCAN+rVV10": 1.39, "HSE06-D3(BJ)": 1.33, "rev-vdW-DF2": 1.19, "RPBE": 0.81, "ωB97M-V": 1.34}, "agreement": "The slab's 4 methods with dispersion span 0.20 eV, or 14% of r²SCAN+rVV10's value.", "zero_point_term_to_add_eV": {"r²SCAN+rVV10": -0.02}}, {"quantity": "saddle's energy from the gas", "definition": "The energy of the saddle less that of the reactants apart. It's negative where the saddle lies below the gas's level.", "eV": {"r²SCAN+rVV10": 0.67, "HSE06-D3(BJ)": 0.67, "rev-vdW-DF2": 0.66, "RPBE": 1.16, "ωB97M-V": 0.64}, "agreement": "The slab's 4 methods with dispersion agree on the sign, and span 0.03 eV, or 4% of r²SCAN+rVV10's value. RPBE, without dispersion, has the same sign as r²SCAN+rVV10.", "zero_point_term_to_add_eV": {"r²SCAN+rVV10": 0.0}}, {"quantity": "reverse barrier", "definition": "The energy of the saddle less that of the path's end.", "eV": {"r²SCAN+rVV10": 0.41, "HSE06-D3(BJ)": 0.42, "rev-vdW-DF2": 0.36, "RPBE": 0.43, "ωB97M-V": 0.41}, "agreement": "The slab's 4 methods with dispersion span 0.06 eV, or 15% of r²SCAN+rVV10's value.", "zero_point_term_to_add_eV": {"r²SCAN+rVV10": 0.0}}, {"quantity": "largest rise", "definition": "Each method's own largest rise from one state to a later one, between the reactants and the products, among the states that it calculated. In r²SCAN+rVV10 it's from the adsorbed complex to the products apart.", "eV": {"r²SCAN+rVV10": 1.53, "HSE06-D3(BJ)": 1.4, "rev-vdW-DF2": 1.21, "RPBE": 1.16, "ωB97M-V": 1.47}, "agreement": "The slab's 4 methods with dispersion span 0.32 eV, or 21% of r²SCAN+rVV10's value.", "zero_point_term_to_add_eV": {"r²SCAN+rVV10": -0.03}}, {"quantity": "adsorption energy", "definition": "The energy of the adsorbed complex less that of the reactants apart. It's negative where the gas binds, before it reacts. Only places near the reacting sites were searched.", "eV": {"r²SCAN+rVV10": -0.72, "HSE06-D3(BJ)": -0.66, "rev-vdW-DF2": -0.54, "RPBE": 0.36, "ωB97M-V": -0.71}, "agreement": "The slab's 4 methods with dispersion agree on the sign, and span 0.18 eV, or 25% of r²SCAN+rVV10's value. RPBE, without dispersion, has the opposite sign to r²SCAN+rVV10.", "zero_point_term_to_add_eV": {"r²SCAN+rVV10": 0.02}}, {"quantity": "reaction energy", "definition": "The energy of the products apart less that of the reactants apart. It's negative where the step releases energy. The surface after was relaxed from this path's end, and may not be in its lowest form.", "eV": {"r²SCAN+rVV10": 0.81, "HSE06-D3(BJ)": 0.74, "rev-vdW-DF2": 0.67, "RPBE": 0.39, "ωB97M-V": 0.76}, "agreement": "The slab's 4 methods with dispersion agree on the sign, and span 0.14 eV, or 17% of r²SCAN+rVV10's value. RPBE, without dispersion, has the same sign as r²SCAN+rVV10.", "zero_point_term_to_add_eV": {"r²SCAN+rVV10": -0.01}}, {"quantity": "reaction energy before anything leaves", "definition": "The energy of the path's end less that of the reactants apart.", "eV": {"r²SCAN+rVV10": 0.26, "HSE06-D3(BJ)": 0.25, "rev-vdW-DF2": 0.3, "RPBE": 0.73, "ωB97M-V": 0.23}, "agreement": "The slab's 4 methods with dispersion agree on the sign, and span 0.07 eV, or 27% of r²SCAN+rVV10's value. RPBE, without dispersion, has the same sign as r²SCAN+rVV10.", "zero_point_term_to_add_eV": {"r²SCAN+rVV10": 0.0}}, {"quantity": "desorption energy of what leaves", "definition": "The energy of the products apart less that of the path's end. It includes the surface's relaxation afterwards, and no barrier to it was searched for.", "eV": {"r²SCAN+rVV10": 0.55, "HSE06-D3(BJ)": 0.5, "rev-vdW-DF2": 0.38, "RPBE": -0.35, "ωB97M-V": 0.54}, "agreement": "The slab's 4 methods with dispersion agree on the sign, and span 0.17 eV, or 31% of r²SCAN+rVV10's value. RPBE, without dispersion, has the opposite sign to r²SCAN+rVV10.", "zero_point_term_to_add_eV": {"r²SCAN+rVV10": -0.02}}, {"quantity": "reaction energy once the surface has settled", "definition": "The same equation's energy, with the surface after in the lowest form that a separate search found for the ligand on that atom. It was relaxed by DFT, at a cutoff of 570 eV throughout, and no path to it was calculated. This record's doubts don't cover that form.", "eV": {"r²SCAN+rVV10": 0.39, "rev-vdW-DF2": 0.43, "RPBE": 0.4, "HSE06-D3(BJ)": 0.4, "ωB97M-V": 0.38}, "agreement": "The slab's 4 methods with dispersion agree on the sign, and span 0.05 eV, or 13% of r²SCAN+rVV10's value. RPBE, without dispersion, has the same sign as r²SCAN+rVV10."}], "rate_constants": {"about": "log₁₀ of rates in s⁻¹ over one saddle at one site, by harmonic transition-state theory. Each takes its method's energies, and r²SCAN+rVV10's quantum vibrations of the atoms that the zero-point terms cover, with those under 50 cm⁻¹ raised to that. The spread is that of the methods with dispersion. It isn't the whole error, since tunnelling, other paths, anharmonic motion and the other atoms' entropy are left out. None is given where a barrier is too low for the theory, or from a molecule that the method binds by under 3kT. They haven't been checked against measurements, and aren't rates of growth or etching.", "tables": [{"of": "From the gas over the saddle. It's for a free site and an ideal gas at 1 Torr, and holds while adsorbed molecules mostly desorb again. None is given where they would mostly fill the site. The products lie above this saddle, so the whole step can be far slower.", "rates": [{"celsius": 150, "log10_per_second": {"r²SCAN+rVV10": -6.9, "HSE06-D3(BJ)": -6.9, "rev-vdW-DF2": -6.8, "RPBE": -12.8, "ωB97M-V": -6.5}, "spread_in_decades": 0.4}, {"celsius": 250, "log10_per_second": {"r²SCAN+rVV10": -5.2, "HSE06-D3(BJ)": -5.2, "rev-vdW-DF2": -5.1, "RPBE": -10.0, "ωB97M-V": -4.9}, "spread_in_decades": 0.3}, {"celsius": 350, "log10_per_second": {"r²SCAN+rVV10": -4.0, "HSE06-D3(BJ)": -4.0, "rev-vdW-DF2": -3.9, "RPBE": -8.0, "ωB97M-V": -3.7}, "spread_in_decades": 0.3}]}, {"of": "From the adsorbed complex over the saddle. The molecule can desorb instead, so this doesn't rank gases by how readily they react. The products lie above this saddle, so the whole step can be far slower.", "rates": [{"celsius": 150, "log10_per_second": {"r²SCAN+rVV10": -3.1, "HSE06-D3(BJ)": -2.4, "rev-vdW-DF2": -0.8, "RPBE": null, "ωB97M-V": -2.6}, "spread_in_decades": 2.3}, {"celsius": 250, "log10_per_second": {"r²SCAN+rVV10": 0.1, "HSE06-D3(BJ)": 0.6, "rev-vdW-DF2": 1.9, "RPBE": null, "ωB97M-V": 0.5}, "spread_in_decades": 1.8}, {"celsius": 350, "log10_per_second": {"r²SCAN+rVV10": 2.2, "HSE06-D3(BJ)": 2.7, "rev-vdW-DF2": 3.8, "RPBE": null, "ωB97M-V": 2.6}, "spread_in_decades": 1.6}]}, {"of": "Backwards from the path's end over the saddle. The molecule can desorb instead, so this doesn't rank gases by how readily they react.", "rates": [{"celsius": 150, "log10_per_second": {"r²SCAN+rVV10": 7.1, "HSE06-D3(BJ)": 7.0, "rev-vdW-DF2": 7.7, "RPBE": null, "ωB97M-V": 7.1}, "spread_in_decades": 0.7}, {"celsius": 250, "log10_per_second": {"r²SCAN+rVV10": 8.0, "HSE06-D3(BJ)": 7.9, "rev-vdW-DF2": 8.5, "RPBE": null, "ωB97M-V": 8.0}, "spread_in_decades": 0.6}, {"celsius": 350, "log10_per_second": {"r²SCAN+rVV10": 8.7, "HSE06-D3(BJ)": 8.6, "rev-vdW-DF2": 9.1, "RPBE": null, "ωB97M-V": 8.7}, "spread_in_decades": 0.5}]}]}, "states": {"about": "All of these are r²SCAN+rVV10's, unless a key names another method. An atom's number is its place in the cell, and a bonded neighbour is any atom within about 1.3 times the sum of the covalent radii, which at a saddle can be a mere contact. Energies count from the surface before the step, with any arriving gas far away. An imaginary wavenumber is from DFT's curvature along a direction that the optimiser's model gave, so its size is a lower limit. A slab's gap and edges are those of the whole thin slab at its k-points, surface states and underside included, so they aren't the material's own. Where a molecule has no bound empty level, its LUMO is a state of its box. The dipole is the whole cell's, and is positive where its positive end is on top.", "in_order": [{"state": "the surface before the step", "is": "a minimum", "lengths_Å": {"F194–Al193": 1.84}, "bonded_neighbours_Å": {"Al193": "F195 1.63, F181 1.83, F196 1.84, F194 1.84, F183 1.85", "F194": "Al47 1.84, Al193 1.84"}, "bader_charges_e": {"Al193": 2.64, "F194": -0.88}, "gap_eV": {"r²SCAN+rVV10": 6.67, "HSE06-D3(BJ)": 8.11}, "band_edges_from_the_vacuum_eV": {"r²SCAN+rVV10": {"highest_filled": -9.94, "lowest_empty": -3.27}, "HSE06-D3(BJ)": {"highest_filled": -11.13, "lowest_empty": -3.02}}, "dipole_e_Å": 0.18}, {"state": "the arriving gas", "is": "a molecule of GeCl₄", "lengths_Å": {"Ge197–Cl201": 2.11}, "bonded_neighbours_Å": {"Ge197": "Cl201 2.11, Cl199 2.11, Cl200 2.11, Cl198 2.11", "Cl201": "Ge197 2.11"}, "bader_charges_e": {"Ge197": 1.98, "Cl201": -0.49}, "homo_lumo_gap_eV": {"r²SCAN+rVV10": 5.29, "HSE06-D3(BJ)": 6.33}}, {"state": "the adsorbed complex", "is": "a minimum off the path, the lowest that was found with the gas whole, which may lie at another site", "energy_eV": -0.72, "lengths_Å": {"Ge197–Cl201": 2.21, "Cl201–Al42": 2.53, "Ge197–F182": 2.71}, "bonded_neighbours_Å": {"Al42": "F167 1.76, F168 1.78, F164 1.78, F166 1.78, F165 1.80, Cl201 2.53", "F182": "Al46 1.68", "Ge197": "Cl198 2.10, Cl199 2.10, Cl200 2.12, Cl201 2.21", "Cl201": "Ge197 2.21, Al42 2.53"}, "bader_charges_e": {"Al42": 2.65, "F182": -0.88, "Ge197": 1.99, "Cl201": -0.55, "sum over the atoms from the gas": 0.05}, "gap_eV": {"r²SCAN+rVV10": 4.61, "HSE06-D3(BJ)": 5.68}, "dipole_e_Å": 0.63, "other_bonds_since_the_reactants": "Al42–Cl201 formed"}, {"state": "the path's start", "is": "a minimum", "energy_eV": -0.09, "lengths_Å": {"Cl201–Al193": 3.14, "Ge197–F194": 4.13, "Ge197–Cl201": 2.11, "F194–Al193": 1.64}, "other_bonds_since_the_reactants": "Al44–Cl198 formed, and Al47–F194 and F183–Al193 parted"}, {"state": "the saddle", "is": "a saddle", "energy_eV": 0.67, "lengths_Å": {"Cl201–Al193": 2.16, "Ge197–F194": 1.86, "Ge197–Cl201": 3.04, "F194–Al193": 1.88}, "angles_deg": {"Ge197–Cl201–Al193": 78, "F194–Al193–Cl201": 86, "Cl201–Ge197–F194": 64, "Al193–F194–Ge197": 127}, "imaginary_wavenumber_per_cm": 45, "bonded_neighbours_Å": {"Al193": "F195 1.64, F196 1.78, F194 1.88, F181 1.93, Cl201 2.16", "F194": "Ge197 1.86, Al193 1.88", "Ge197": "F194 1.86, Cl198 2.09, Cl199 2.10, Cl200 2.11", "Cl201": "Al193 2.16"}, "bader_charges_e": {"Al193": 2.61, "F194": -0.8, "Ge197": 2.11, "Cl201": -0.78}, "gap_eV": {"r²SCAN+rVV10": 3.77, "HSE06-D3(BJ)": 4.83}, "dipole_e_Å": 0.24, "other_bonds_since_the_reactants": "Al47–F194 and F183–Al193 parted"}, {"state": "the path's end", "is": "a minimum", "energy_eV": 0.26, "lengths_Å": {"Cl201–Al193": 2.06, "Ge197–F194": 1.73, "Ge197–Cl201": 3.7, "F194–Al193": 3.37}, "bonded_neighbours_Å": {"Al193": "F195 1.64, F196 1.76, F181 1.79, Cl201 2.06", "F194": "Ge197 1.73", "Ge197": "F194 1.73, Cl198 2.09, Cl199 2.11, Cl200 2.11", "Cl201": "Al193 2.06"}, "bader_charges_e": {"Al193": 2.59, "F194": -0.72, "Ge197": 2.16, "Cl201": -0.81}, "gap_eV": {"r²SCAN+rVV10": 5.29, "HSE06-D3(BJ)": 6.32}, "dipole_e_Å": 0.26, "other_bonds_since_the_reactants": "Al47–F194 and F183–Al193 parted"}, {"state": "the surface after the step", "is": "a minimum", "lengths_Å": {"Cl201–Al193": 2.06}, "bonded_neighbours_Å": {"Al193": "F195 1.64, F196 1.75, F181 1.79, Cl201 2.06", "Cl201": "Al193 2.06"}, "bader_charges_e": {"Al193": 2.58, "Cl201": -0.81}, "gap_eV": {"r²SCAN+rVV10": 5.63, "HSE06-D3(BJ)": 6.57}, "band_edges_from_the_vacuum_eV": {"r²SCAN+rVV10": {"highest_filled": -8.98, "lowest_empty": -3.35}, "HSE06-D3(BJ)": {"highest_filled": -9.67, "lowest_empty": -3.1}}, "dipole_e_Å": 0.08, "other_bonds_since_the_reactants": "F183–Al193 parted"}, {"state": "the leaving gas", "is": "a molecule of GeCl₃F", "lengths_Å": {"Ge197–F194": 1.71}, "bonded_neighbours_Å": {"F194": "Ge197 1.71", "Ge197": "F194 1.71, Cl199 2.10, Cl200 2.10, Cl198 2.10"}, "bader_charges_e": {"F194": -0.69, "Ge197": 2.17}, "homo_lumo_gap_eV": {"r²SCAN+rVV10": 5.62, "HSE06-D3(BJ)": 6.67}}]}, "structures": {"about": "Positions in Å of the reacting groups and the atoms that hold them, with the vacuum along +z. The minima and saddles are r²SCAN+rVV10's. The slab is periodic in its plane, so two bonded atoms may be printed a cell apart.", "the path's start": "Al44 0.67 7.33 14.63; F181 3.83 0.78 16.53; Al193 3.59 2.21 17.56; F194 1.96 2.26 17.60; F195 4.53 2.06 18.88; F196 4.32 3.34 16.43; Ge197 1.40 6.13 18.92; Cl198 0.85 7.43 17.27; Cl199 1.72 7.52 20.48; Cl200 -0.14 4.82 19.44; Cl201 3.24 5.18 18.51", "the saddle": "Al44 0.66 7.35 14.53; F181 3.62 0.97 16.42; Al193 3.81 2.38 17.73; F194 1.94 2.14 17.68; F195 4.86 1.42 18.55; F196 4.42 3.34 16.37; Ge197 0.71 2.68 18.97; Cl198 0.13 4.62 19.49; Cl199 1.43 1.57 20.60; Cl200 -0.93 1.68 18.11; Cl201 3.42 4.06 19.03", "the path's end": "Al44 0.66 7.36 14.52; F181 3.80 0.85 16.54; Al193 4.72 2.02 17.53; F194 1.35 1.97 17.50; F195 6.24 1.41 17.36; F196 4.45 3.37 16.44; Ge197 0.33 2.57 18.77; Cl198 0.96 4.45 19.43; Cl199 0.51 1.14 20.31; Cl200 -1.65 2.49 18.03; Cl201 3.97 2.34 19.42"}, "notes_on_the_results": {"doubts": ["The path's start lies 0.63 eV above the adsorbed complex. No path up to it was converged, so a higher saddle may lie there.", "Another proposed path, which might be lower, came to nothing in DFT. It reacted in another way first.", "In the adsorbed complex, from which the barrier counts, the gas is bonded to Al42 and not to the reacting site. It binds there by 0.72 eV in r²SCAN+rVV10, so much of that value may be its release, and not the reaction's own barrier.", "This path leaves the surface 0.42 eV above its lowest form, so its reaction energy, and any rise to its products, overstate what the exchange has to cost."]}, "run_times": ["search for a molecule's low forms with the learned potential OrbMol-v2, 2 runs (5 atoms): 9 to 12 s each on 8 vCPUs (AMD EPYC).", "search for the step's paths with the learned potential PET-MAD and D3(BJ) (201 atoms): 16,513 s on 16 vCPUs (AMD EPYC).", "r²SCAN+rVV10 relaxation, with the learned potential PET-MAD choosing the steps, 12 runs (196 to 201 atoms): 95 to 452 s each on 16 vCPUs (AMD EPYC, Intel Xeon).", "r²SCAN+rVV10 single point, with a search for lower electronic states, 15 runs (196 to 201 atoms): 88 to 297 s each on 16 vCPUs (AMD EPYC, AMD EPYC 9755, Intel Xeon).", "r²SCAN+rVV10 relaxation of a molecule in the DFT code, with the learned potential PET-MAD choosing the steps, 3 runs (5 atoms): 16 to 40 s each on 8 vCPUs (AMD EPYC, Intel Xeon).", "r²SCAN+rVV10 single point of a molecule in the DFT code, with a search for lower electronic states, 5 runs (5 atoms): 28 to 42 s each on 8 vCPUs (AMD EPYC, Intel Xeon).", "r²SCAN+rVV10 search for saddles and their ends in the DFT code, with the learned potential PET-MAD choosing the steps (201 atoms): 11,028 s on 16 vCPUs (AMD EPYC).", "rev-vdW-DF2 single point of a molecule in the DFT code, with a search for lower electronic states, 4 runs (5 atoms): 21 to 60 s each on 8 vCPUs (AMD EPYC, Intel Xeon).", "RPBE single point of a molecule in the DFT code, with a search for lower electronic states, 4 runs (5 atoms): 11 to 23 s each on 8 vCPUs (AMD EPYC, Intel Xeon).", "HSE06-D3(BJ) single point of a molecule in the DFT code, with a search for lower electronic states, 2 runs (5 atoms): 30 to 38 s each on 8 vCPUs (AMD EPYC).", "ωB97M-V single point of a molecule in the DFT code, with a search for lower electronic states, 2 runs (5 atoms): 99 to 128 s each on 8 vCPUs (AMD EPYC).", "rev-vdW-DF2 single point, with a search for lower electronic states, 3 runs (196 atoms): 75 to 115 s each on 16 vCPUs (AMD EPYC).", "RPBE single point, with a search for lower electronic states, 3 runs (196 atoms): 58 to 93 s each on 16 vCPUs (AMD EPYC, Intel Xeon).", "HSE06-D3(BJ) single point, with a search for lower electronic states, 3 runs (196 atoms): 17 to 22 s each on one H200.", "ωB97M-V single point, with a search for lower electronic states, 3 runs (196 atoms): 41 to 52 s each on one H200.", "rev-vdW-DF2 single points on 4 structures in the DFT code, with a search for lower electronic states (201 atoms): 317 s on 16 vCPUs (AMD EPYC).", "RPBE single points on 4 structures in the DFT code, with a search for lower electronic states (201 atoms): 326 s on 16 vCPUs (Intel Xeon 6975P-C).", "HSE06-D3(BJ) single points on 4 structures in the DFT code, with a search for lower electronic states (201 atoms): 75 s on one H100.", "ωB97M-V single points on 4 structures in the DFT code, with a search for lower electronic states (201 atoms): 182 s on one H100.", "r²SCAN+rVV10 force constants by finite differences in the DFT code, 5 runs (196 to 201 atoms): 776 to 2,996 s each on 16 vCPUs (AMD EPYC, Intel Xeon, Intel Xeon 6975P-C).", "r²SCAN+rVV10 force constants by finite differences in the DFT code, 2 runs (5 atoms): 102 to 118 s each on 8 vCPUs (AMD EPYC).", "search for bound states with the learned potential PET-MAD and D3(BJ) (201 atoms): 688 s on 16 vCPUs (AMD EPYC).", "search for low forms with the learned potential PET-MAD and D3(BJ) (196 atoms): 1,807 s on 16 vCPUs (Intel Xeon).", "r²SCAN+rVV10 relaxation of a molecule in the DFT code, with the learned potential OrbMol-v2 choosing the steps, 2 runs (5 atoms): 15 to 29 s each on 16 vCPUs (AMD EPYC).", "HSE06-D3(BJ) single point of a molecule in the DFT code, with a search for lower electronic states, 2 runs (5 atoms): 8 to 9 s each on one H200.", "ωB97M-V single point of a molecule in the DFT code, with a search for lower electronic states, 2 runs (5 atoms): 12 to 21 s each on one H200."]}